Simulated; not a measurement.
{"formula": "Na2SnTeO6", "space_group": "P-31c", "property": "large polarons", "method": {"name": "r²SCAN, by Fröhlich's model and Feynman's solution of it, from the band masses, the Born charges and the vibrations at Γ", "program": "dft", "known_error": "In our tests on six simple semiconductors and halides, the electrons' coupling lay within 20% of the value that follows from measurements in five (listed by Devreese, arXiv:cond-mat/0004497) and was half of it in CuCl (whose measured phonon we took from memory), and holes, edges of d or f bands and compounds of Pb, Bi or Po weren't tested."}, "notes": ["Spin–orbit coupling is left out. Where an edge is made of the levels of Sn or Te, other than s levels, it can change that carrier's mass severalfold, and the other values change with the mass.", "Masses are in electron masses, at the polar phonons' energy from each band edge, and α is the Fröhlich coupling. The model leaves out short-range forces, which can trap a carrier whatever its α.", "Here k is in the reciprocal vectors of the cell that is given.", "The remaining notes are on the crystal's structure and ground state.", "The gap in r²SCAN is typically 20 to 30% too narrow, by our tests."], "caution": "Some of these results are doubtful; see the notes after them.", "values": {"electron_frohlich_coupling": 2.14, "electron_polaron_binding_meV": 127, "electron_polaron_mass_m_e": 0.65, "hole_frohlich_coupling": 11.0, "hole_polaron_binding_meV": null, "hole_polaron_mass_m_e": null, "mean_longitudinal_polar_phonon_meV": 58}, "structure": {"cell": {"a": 5.331, "c": 10.733}, "sites": [["Na", "4f", "1/3", "2/3", 0.5468], ["Sn", "2c", "1/3", "2/3", 0.25], ["Te", "2a", 0, 0, 0.25], ["O", "12i", 0.0396, 0.3171, 0.1459]], "relaxed_in": "r²SCAN", "starting_structure": "a calculated one from the Materials Cloud three-dimensional crystals database, as copied in the data set Massive Atomic Diversity"}, "ground_state": {"method": "r²SCAN", "program": "dft", "energy_above_hull_meV_per_atom": 33, "magnetic_order": "none"}, "notes_on_the_results": {"notes": ["ε∞ is 3.07 and ε₀ is 8.12, and 1/ε∞ − 1/ε₀, as a mean over directions, is 0.204. The longitudinal polar modes that screen most lie between 25 and 86 meV. One mean stands for them only roughly.", "Electrons, at Γ: the conductivity mass is 0.43, and α uses ⟨√m⟩² = 0.43. Summed over the polar modes, α is 2.14, and with a mean phonon of 58 meV the length √(ħ/2mω) is 12.4 Å. The polaron is bound by 127 meV, and its mass is 0.65.", "Holes, at a point near k = (0.33, 0.29, 0.5): the conductivity mass is 8.9, and α uses ⟨√m⟩² = 11, over 2 bands. Summed over the polar modes, α is 10.99, and with a mean phonon of 56 meV the length √(ħ/2mω) is 2.5 Å. The polaron is bound by 885 meV, and its mass is 2900. With the band's anisotropy, the coupling is taken to add to the polaron's mass as α = 12.35 would in a round band. The bands' mixing, which is left out, would make the polaron heavier. By direction and band, the masses run from about 3.3 to 50 or more, so one mass stands for them only roughly. The polaron's binding and mass count as no value, since so strongly coupled a carrier may well trap itself and hop, which a large polaron's model doesn't describe.", "The remaining notes are on the crystal's structure and ground state.", "The crystal lies 33 meV per atom above another structure of this formula, one from our own calculations in space group R3."]}, "run_times": {"this_property": ["r²SCAN DFPT Γ-point phonons, permittivity and Born charges with their ground state (20 atoms, 48 k-points, further k-points of its own for the field's response): 36 s on 16 vCPUs (Intel Xeon).", "r²SCAN single point with band energies, 2 runs (20 atoms, 48 k-points): 9 s (bands at 56 k-points) and 28 s (bands at 393 k-points) on 16 vCPUs (Intel Xeon).", "r²SCAN single point with band energies (20 atoms, 48 k-points, bands at 1 k-point): 10 s on 4 vCPUs (Intel Xeon).", "Together these used 20 vCPU-minutes."]}}